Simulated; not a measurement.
{"formula": "Na3Fe(CO3)(PO4)", "space_group": "P2_1/m", "property": "infrared spectrum", "method": {"name": "r²SCAN+U (U = 2.5 eV on Fe), from the harmonic vibrations at Γ and the Born charges, with those charges from Berry phases, and with the electronic permittivity in HSE06", "program": "dft", "known_error": "In our tests of r²SCAN on 200 measured infrared and Raman lines of 41 crystals, half of the frequencies were within 1.6% and nine in ten within 7%, soft ones worst, but no intensity was compared with a measurement; none of those tests was on a magnet."}, "notes": ["In our tests HSE06's electronic permittivity was 5% below the measured one in MnO, and 7 to 25% below PBEsol+U's in four oxides.", "By symmetry, the optical modes are 24Ag + 15Bg, seen in Raman spectra alone; and 14Au + 22Bu, seen in infrared spectra alone.", "Only a few kinds of bond are examined in naming a mode's motion, so it may also stretch others.", "The magnetic order has less symmetry than the atoms, and the modes are averaged over its domains, so any splitting that it causes is left out.", "The lines are at their harmonic, transverse frequencies. Stability away from Γ wasn't calculated. Intensities are areas, averaged over directions and for a mole of the formula as it's written. A relative one has the largest as 100, and is null where symmetry forbids the line. Brackets give the direction of the field that is absorbed. Only the main shares of the kinetic energy are given.", "The remaining notes are on the crystal's structure and ground state.", "In our tests on oxides, the gap in r²SCAN with a U missed measured ones by 0.5 eV on average, and was about as often too wide as too narrow.", "r²SCAN+U can choose the wrong magnetic order, or give one to a crystal that really has none."], "caution": "Some of these results are doubtful; see the notes after them.", "values": {"infrared_active_lines": 36, "strongest_line_cm-1": 1533, "its_intensity_km_per_mol": 1151, "total_intensity_km_per_mol": 6910, "highest_polar_longitudinal_frequency_cm-1": 1588, "lines": [{"frequency_cm-1": 69, "symmetry": "Bg", "relative_intensity": null, "raman_active": true, "kinetic_energy": "Na 68%, O 25%"}, {"frequency_cm-1": 91, "symmetry": "Ag", "relative_intensity": null, "raman_active": true, "kinetic_energy": "O 60%"}, {"frequency_cm-1": 98, "symmetry": "Au (∥ b)", "relative_intensity": 4, "raman_active": false, "kinetic_energy": "Na 81%"}, {"frequency_cm-1": 98, "symmetry": "Bg", "relative_intensity": null, "raman_active": true, "kinetic_energy": "O 49%, Fe 27%"}, {"frequency_cm-1": 104, "symmetry": "Bg", "relative_intensity": null, "raman_active": true, "kinetic_energy": "O 67%, Na 32%", "motion": "turns PO₄ groups"}, {"frequency_cm-1": 114, "symmetry": "Ag", "relative_intensity": null, "raman_active": true, "kinetic_energy": "Fe 38%, O 32%, Na 25%"}, {"frequency_cm-1": 115, "symmetry": "Bu (⊥ b)", "relative_intensity": 0, "raman_active": false, "kinetic_energy": "O 61%"}, {"frequency_cm-1": 124, "symmetry": "Ag", "relative_intensity": null, "raman_active": true, "kinetic_energy": "Na 38%, O 35%, Fe 19%"}, {"frequency_cm-1": 127, "symmetry": "Au (∥ b)", "relative_intensity": 2, "raman_active": false, "kinetic_energy": "O 47%, Na 44%"}, {"frequency_cm-1": 135, "symmetry": "Ag", "relative_intensity": null, "raman_active": true, "kinetic_energy": "O 53%, Na 32%"}, {"frequency_cm-1": 137, "symmetry": "Bu (⊥ b)", "relative_intensity": 1, "raman_active": false, "kinetic_energy": "O 57%, Na 27%, Fe 16%"}, {"frequency_cm-1": 141, "symmetry": "Bg", "relative_intensity": null, "raman_active": true, "kinetic_energy": "Na 72%, Fe 15%"}, {"frequency_cm-1": 143, "symmetry": "Au (∥ b)", "relative_intensity": 0, "raman_active": false, "kinetic_energy": "Na 66%, O 20%"}, {"frequency_cm-1": 154, "symmetry": "Bg", "relative_intensity": null, "raman_active": true, "kinetic_energy": "Na 63%, O 31%"}, {"frequency_cm-1": 155, "symmetry": "Au (∥ b)", "relative_intensity": 0, "raman_active": false, "kinetic_energy": "O 71%, Na 27%"}, {"frequency_cm-1": 160, "symmetry": "Ag", "relative_intensity": null, "raman_active": true, "kinetic_energy": "Na 51%, O 34%"}, {"frequency_cm-1": 160, "symmetry": "Bg", "relative_intensity": null, "raman_active": true, "kinetic_energy": "O 61%, Na 33%"}, {"frequency_cm-1": 163, "symmetry": "Au (∥ b)", "relative_intensity": 3, "raman_active": false, "kinetic_energy": "Na 48%, O 31%, Fe 16%"}, {"frequency_cm-1": 164, "symmetry": "Bu (⊥ b)", "relative_intensity": 29, "raman_active": false, "kinetic_energy": "Na 60%, O 34%"}, {"frequency_cm-1": 169, "symmetry": "Ag", "relative_intensity": null, "raman_active": true, "kinetic_energy": "O 45%, Na 27%"}, {"frequency_cm-1": 186, "symmetry": "Ag", "relative_intensity": null, "raman_active": true, "kinetic_energy": "Na 56%, O 34%"}, {"frequency_cm-1": 188, "symmetry": "Bg", "relative_intensity": null, "raman_active": true, "kinetic_energy": "O 59%, Na 24%, Fe 15%"}, {"frequency_cm-1": 193, "symmetry": "Bu (⊥ b)", "relative_intensity": 0, "raman_active": false, "kinetic_energy": "Na 55%, Fe 30%"}, {"frequency_cm-1": 199, "symmetry": "Au (∥ b)", "relative_intensity": 0, "raman_active": false, "kinetic_energy": "O 65%, Na 32%"}, {"frequency_cm-1": 199, "symmetry": "Bu (⊥ b)", "relative_intensity": 8, "raman_active": false, "kinetic_energy": "Na 65%, O 31%"}, {"frequency_cm-1": 208, "symmetry": "Ag", "relative_intensity": null, "raman_active": true, "kinetic_energy": "Na 45%, O 41%"}, {"frequency_cm-1": 214, "symmetry": "Bu (⊥ b)", "relative_intensity": 4, "raman_active": false, "kinetic_energy": "Na 43%, O 41%"}, {"frequency_cm-1": 215, "symmetry": "Au (∥ b)", "relative_intensity": 0, "raman_active": false, "kinetic_energy": "O 77%"}, {"frequency_cm-1": 217, "symmetry": "Bg", "relative_intensity": null, "raman_active": true, "kinetic_energy": "O 77%, Na 21%"}, {"frequency_cm-1": 225, "symmetry": "Ag", "relative_intensity": null, "raman_active": true, "kinetic_energy": "Fe 43%, Na 27%, O 22%"}, {"frequency_cm-1": 225, "symmetry": "Bg", "relative_intensity": null, "raman_active": true, "kinetic_energy": "O 71%", "motion": "shifts CO₃ groups"}, {"frequency_cm-1": 227, "symmetry": "Bu (⊥ b)", "relative_intensity": 0, "raman_active": false, "kinetic_energy": "Na 61%, O 23%"}, {"frequency_cm-1": 227, "symmetry": "Au (∥ b)", "relative_intensity": 9, "raman_active": false, "kinetic_energy": "O 78%"}, {"frequency_cm-1": 239, "symmetry": "Bu (⊥ b)", "relative_intensity": 4, "raman_active": false, "kinetic_energy": "Fe 51%, O 31%"}, {"frequency_cm-1": 263, "symmetry": "Ag", "relative_intensity": null, "raman_active": true, "kinetic_energy": "Na 75%"}, {"frequency_cm-1": 266, "symmetry": "Ag", "relative_intensity": null, "raman_active": true, "kinetic_energy": "Na 59%, O 32%"}, {"frequency_cm-1": 269, "symmetry": "Bu (⊥ b)", "relative_intensity": 5, "raman_active": false, "kinetic_energy": "Na 48%, O 38%"}, {"frequency_cm-1": 272, "symmetry": "Bg", "relative_intensity": null, "raman_active": true, "kinetic_energy": "Na 66%, O 33%"}, {"frequency_cm-1": 279, "symmetry": "Au (∥ b)", "relative_intensity": 8, "raman_active": false, "kinetic_energy": "Na 49%, O 46%"}, {"frequency_cm-1": 285, "symmetry": "Ag", "relative_intensity": null, "raman_active": true, "kinetic_energy": "Na 41%, O 36%"}, {"frequency_cm-1": 292, "symmetry": "Bu (⊥ b)", "relative_intensity": 31, "raman_active": false, "kinetic_energy": "Na 56%, O 27%"}, {"frequency_cm-1": 298, "symmetry": "Bu (⊥ b)", "relative_intensity": 4, "raman_active": false, "kinetic_energy": "O 61%, Fe 18%"}, {"frequency_cm-1": 303, "symmetry": "Ag", "relative_intensity": null, "raman_active": true, "kinetic_energy": "O 67%, Fe 19%", "motion": "stretches Fe–O"}, {"frequency_cm-1": 312, "symmetry": "Au (∥ b)", "relative_intensity": 21, "raman_active": false, "kinetic_energy": "O 66%, Fe 30%", "motion": "stretches Fe–O"}, {"frequency_cm-1": 317, "symmetry": "Bg", "relative_intensity": null, "raman_active": true, "kinetic_energy": "O 61%, Fe 30%", "motion": "stretches Fe–O"}, {"frequency_cm-1": 400, "symmetry": "Au (∥ b)", "relative_intensity": 0, "raman_active": false, "kinetic_energy": "O 98%", "motion": "bends PO₄ groups"}, {"frequency_cm-1": 406, "symmetry": "Bg", "relative_intensity": null, "raman_active": true, "kinetic_energy": "O 97%", "motion": "bends PO₄ groups"}, {"frequency_cm-1": 465, "symmetry": "Ag", "relative_intensity": null, "raman_active": true, "kinetic_energy": "O 96%", "motion": "bends PO₄ groups"}, {"frequency_cm-1": 472, "symmetry": "Bu (⊥ b)", "relative_intensity": 3, "raman_active": false, "kinetic_energy": "O 97%", "motion": "bends PO₄ groups"}, {"frequency_cm-1": 539, "symmetry": "Au (∥ b)", "relative_intensity": 8, "raman_active": false, "kinetic_energy": "O 69%, P 29%", "motion": "bends PO₄ groups"}, {"frequency_cm-1": 562, "symmetry": "Bu (⊥ b)", "relative_intensity": 7, "raman_active": false, "kinetic_energy": "O 74%, P 25%", "motion": "bends PO₄ groups"}, {"frequency_cm-1": 564, "symmetry": "Bg", "relative_intensity": null, "raman_active": true, "kinetic_energy": "O 76%, P 22%", "motion": "bends PO₄ groups"}, {"frequency_cm-1": 567, "symmetry": "Ag", "relative_intensity": null, "raman_active": true, "kinetic_energy": "O 74%, P 24%", "motion": "bends PO₄ groups"}, {"frequency_cm-1": 617, "symmetry": "Bu (⊥ b)", "relative_intensity": 13, "raman_active": false, "kinetic_energy": "O 76%, P 23%", "motion": "bends PO₄ groups"}, {"frequency_cm-1": 620, "symmetry": "Ag", "relative_intensity": null, "raman_active": true, "kinetic_energy": "O 78%, P 21%", "motion": "bends PO₄ groups"}, {"frequency_cm-1": 688, "symmetry": "Bu (⊥ b)", "relative_intensity": 0, "raman_active": false, "kinetic_energy": "O 93%", "motion": "bends CO₃ groups"}, {"frequency_cm-1": 691, "symmetry": "Ag", "relative_intensity": null, "raman_active": true, "kinetic_energy": "O 93%", "motion": "bends CO₃ groups"}, {"frequency_cm-1": 716, "symmetry": "Bu (⊥ b)", "relative_intensity": 3, "raman_active": false, "kinetic_energy": "O 92%", "motion": "bends CO₃ groups"}, {"frequency_cm-1": 721, "symmetry": "Ag", "relative_intensity": null, "raman_active": true, "kinetic_energy": "O 92%", "motion": "bends CO₃ groups"}, {"frequency_cm-1": 857, "symmetry": "Au (∥ b)", "relative_intensity": 6, "raman_active": false, "kinetic_energy": "C 79%, O 21%", "motion": "bends CO₃ groups"}, {"frequency_cm-1": 863, "symmetry": "Bg", "relative_intensity": null, "raman_active": true, "kinetic_energy": "C 78%, O 22%", "motion": "bends CO₃ groups"}, {"frequency_cm-1": 948, "symmetry": "Bu (⊥ b)", "relative_intensity": 0, "raman_active": false, "kinetic_energy": "O 99%", "motion": "stretches P–O symmetrically"}, {"frequency_cm-1": 952, "symmetry": "Ag", "relative_intensity": null, "raman_active": true, "kinetic_energy": "O 97%", "motion": "stretches P–O symmetrically"}, {"frequency_cm-1": 995, "symmetry": "Au (∥ b)", "relative_intensity": 92, "raman_active": false, "kinetic_energy": "O 58%, P 41%", "motion": "stretches P–O antisymmetrically"}, {"frequency_cm-1": 1001, "symmetry": "Bg", "relative_intensity": null, "raman_active": true, "kinetic_energy": "O 58%, P 42%", "motion": "stretches P–O antisymmetrically"}, {"frequency_cm-1": 1010, "symmetry": "Ag", "relative_intensity": null, "raman_active": true, "kinetic_energy": "O 59%, P 41%", "motion": "stretches P–O antisymmetrically"}, {"frequency_cm-1": 1022, "symmetry": "Bu (⊥ b)", "relative_intensity": 69, "raman_active": false, "kinetic_energy": "O 58%, P 42%", "motion": "stretches P–O antisymmetrically"}, {"frequency_cm-1": 1055, "symmetry": "Ag", "relative_intensity": null, "raman_active": true, "kinetic_energy": "O 58%, P 42%", "motion": "stretches P–O antisymmetrically"}, {"frequency_cm-1": 1084, "symmetry": "Bu (⊥ b)", "relative_intensity": 1, "raman_active": false, "kinetic_energy": "O 99%", "motion": "stretches C–O symmetrically"}, {"frequency_cm-1": 1085, "symmetry": "Ag", "relative_intensity": null, "raman_active": true, "kinetic_energy": "O 99%", "motion": "stretches C–O symmetrically"}, {"frequency_cm-1": 1103, "symmetry": "Bu (⊥ b)", "relative_intensity": 82, "raman_active": false, "kinetic_energy": "O 58%, P 41%", "motion": "stretches P–O antisymmetrically"}, {"frequency_cm-1": 1414, "symmetry": "Bu (⊥ b)", "relative_intensity": 81, "raman_active": false, "kinetic_energy": "C 73%, O 27%", "motion": "stretches C–O antisymmetrically"}, {"frequency_cm-1": 1429, "symmetry": "Ag", "relative_intensity": null, "raman_active": true, "kinetic_energy": "C 73%, O 27%", "motion": "stretches C–O antisymmetrically"}, {"frequency_cm-1": 1468, "symmetry": "Ag", "relative_intensity": null, "raman_active": true, "kinetic_energy": "C 73%, O 27%", "motion": "stretches C–O antisymmetrically"}, {"frequency_cm-1": 1533, "symmetry": "Bu (⊥ b)", "relative_intensity": 100, "raman_active": false, "kinetic_energy": "C 71%, O 28%", "motion": "stretches C–O antisymmetrically"}]}, "structure": {"cell": {"a": 5.137, "b": 6.559, "c": 8.983, "beta": 89.43}, "sites": [["Na", "2e", 0.2337, 0.25, 0.4179], ["Na", "4f", 0.2499, 0.5007, 0.7626], ["Fe", "2e", 0.7803, 0.25, 0.853], ["C", "2e", 0.7266, 0.25, 0.5585], ["P", "2e", 0.3001, 0.25, 0.0874], ["O", "2e", 0.1659, 0.25, 0.9361], ["O", "2e", 0.5172, 0.25, 0.6388], ["O", "2e", 0.5987, 0.25, 0.0644], ["O", "2e", 0.7144, 0.25, 0.4159], ["O", "2e", 0.9499, 0.25, 0.6234], ["O", "4f", 0.222, 0.0621, 0.1825]], "relaxed_in": "r²SCAN+U (U = 2.5 eV on Fe)", "starting_structure": "a measured one from the Crystallography Open Database"}, "ground_state": {"method": "r²SCAN+U", "program": "dft", "energy_above_hull_meV_per_atom": 0, "magnetic_order": "antiferromagnetic"}, "notes_on_the_results": {"notes": ["The second strongest line, at 995 cm⁻¹, is 92% as strong as the strongest, so a small error could make them change places.", "The Born charges, as means over directions and each element's atoms, are 1.10 for Na, 2.29 for Fe, 2.00 for C, 3.36 for P and −1.57 for O. A line's dipole needn't follow from the mean Born charges, since their principal values run from 1.81 to 2.71 for Fe, from 0.24 to 3.23 for C and from −2.73 to −0.73 for O."]}, "run_times": {"this_property": ["r²SCAN+U finite-difference Γ-point phonons with their ground state (52 atoms, 16 k-points, spin-polarised): 70 min on 16 vCPUs (AMD EPYC).", "r²SCAN+U single point with Berry-phase polarisation, 79 runs (52 atoms, 3×3×3 k-mesh, spin-polarised): 32 s to 1.8 min each on 16 vCPUs, summing to 1.8 h.", "HSE06 single point (52 atoms, 8 k-points, spin-polarised): 18 min on 16 vCPUs (AMD EPYC).", "HSE06 DFPT permittivity and Born charges with their ground state (52 atoms, 8 k-points, further k-points of its own for the field's response, spin-polarised): 19 min on 32 vCPUs (AMD EPYC).", "Together these used 62 vCPU-hours."]}}